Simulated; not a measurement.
{"formula": "Cu2In2Te3S", "space_group": "C2", "property": "point defect", "of": {"defect": "Cu vacancy"}, "method": {"name": "HSE06 supercell at one k-point, with the atoms held where r²SCAN+rVV10 left them after a search in PBEsol, and corrected for its size", "program": "VASP 6.6.1, with our DFT code for the band gap and the permittivities, and pydefect 0.10.1 for the correction", "known_error": "This sort of defect wasn't checked systematically, but donors' levels deeper than 0.1 eV were 0.3 eV from measured ones on average, and anion vacancies' 0.5 eV."}, "notes": ["A shallow level's depth isn't the hybrid's own, since the model takes its mass and permittivity from the study in r²SCAN.", "The remaining notes are on the crystal's structure and ground state.", "r²SCAN+rVV10 puts Cu's and Ag's filled d levels too high, so such a compound's gap is typically 0.6 to 1.1 eV too narrow, and can close.", "With spin–orbit coupling a gap in r²SCAN+rVV10 is usually too narrow, so it needn't be nearer the real one than the gap without."], "caution": "Some of these results are doubtful; see the notes after them.", "structure": {"cell": {"a": 13.473, "b": 6.014, "c": 6.04, "beta": 116.6}, "sites": [["Cu", "4c", 0.1131, 0, 0.8351], ["In", "4c", 0.1203, 0.4564, 0.3844], ["Te", "2a", 0, 0.759, 0], ["Te", "4c", 0.2492, 0.7257, 0.7884], ["S", "2b", 0, 0.2036, 0.5]], "relaxed_in": "r²SCAN+rVV10", "starting_structure": "a calculated one from the Open Quantum Materials Database"}, "values": {"host_band_gap_eV": 0.99, "stable_charges": [0, -1], "transition_levels": [{"charges": "0/-1", "above_valence_band_eV": 0.03, "below_conduction_band_eV": 0.96, "kind": "shallow acceptor"}]}, "ground_state": {"method": "r²SCAN+rVV10", "program": "our DFT code", "energy_above_hull_meV_per_atom": 20, "magnetic_order": "none"}, "notes_on_the_results": {"notes": ["Charges from +1 to −1 were calculated, in a supercell of 48 atoms whose images lie 11.3 Å apart. There, at one mean-value k-point, away from Γ, VASP relaxed six defect structures with PBEsol, and then, with r²SCAN+rVV10, the best at each charge that the defect held. A relaxation stops, often at its first step in the second functional, once it is predicted to gain under 4 meV more in the first or 8 meV in the second, and that gain is counted. One that runs out of steps may have up to 50 meV left. The size correction (after Kumagai and Oba) uses a static permittivity of 12.5 to 13.7 by axis, from our DFT code's perturbation theory with r²SCAN. That functional gives this crystal a direct gap of only 0.45 eV, so the permittivity is a rough one, from a coarse k-mesh that avoids the points of high symmetry.", "VASP then ran HSE06 on two of the defect's structures and on the perfect cell, with the atoms held. Those are the states that were stable in r²SCAN or might become so, and the hybrid hasn't tested any other charge. The valence-band top is the perfect cell's highest level, moved by r²SCAN's step from its k-point to the true top, and the gap of 1.0 eV is HSE06's by our DFT code. These values leave out spin–orbit coupling, which narrows the ground state's gap by 0.12 eV.", "As the Fermi level rises through the gap, the defect's charge goes from 0 to −1. (0/−1) is shallow: no deeper state of its hole was found, and a hydrogen-like model with a calculated band mass of 0.42 free-electron masses binds it by roughly 0.034 eV. No positive state was found to be stable in the gap.", "Counting from the valence-band top, the study from r²SCAN+rVV10's energies, in the same gap, has (0/−1) shallow, about 0.034 eV from the valence-band top by a hydrogen-like model.", "At a charge of −1, its nearest S (at first 2.27 Å away) moves by under 0.05 Å on average, and its 3 nearest Te (at first 2.57 to 2.60 Å away) move about 0.15 Å inwards.", "In HSE06 some of the charge is in a band at a charge of 0, so that state is left out.", "These further numbers aren't settled. A state at a charge of 0 isn't counted, since some of the charge is in a band. If it is counted, then by HSE06's own states, at 0 and −1, (0/−1) lies 0.08 eV above the valence-band top. The energy of so spread a hole depends on the cell. At its one k-point, the perfect crystal's highest filled level lies 0.12 eV below the valence-band top, and the hole gains up to 0.10 eV by exchange with itself."]}, "run_times": {"this_property": ["Our DFT code, r²SCAN single point, 2 runs (8 atoms): 14 s (50 k-points) and 20 s (200 k-points) on 4 vCPUs.", "Our DFT code, r²SCAN single point with band energies, 3 runs (8 atoms): from 10 s (5×5×5 k-mesh, bands at 4 k-points) to 40 s (96 k-points, bands at 194 k-points) on 4 vCPUs, summing to 67 s.", "Our DFT code, HSE06 single point with band energies (8 atoms, 75 k-points, bands at 1 k-point): 2.0 min on 16 vCPUs (Intel Xeon).", "Our DFT code, HSE06 single point (8 atoms, 75 k-points): 62 s on 16 vCPUs (AMD EPYC).", "Our DFT code, r²SCAN DFPT permittivity and Born charges with their ground state (8 atoms, 48 k-points): 6.6 min on 4 vCPUs (AMD EPYC 9R45).", "Our DFT code, r²SCAN DFPT Γ-point phonons with their ground state (8 atoms, 48 k-points): 29 min on 4 vCPUs (AMD EPYC 9R45).", "pydefect, finite-size charge corrections, 6 runs: 2 to 3 s each on 4 vCPUs (AMD EPYC), summing to 15 s.", "Its runs, timed or not, include those on the perfect crystal, and the semilocal search for the defect's structures."]}}